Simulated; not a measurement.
{"formula": "Sr2MgRuO6", "space_group": "C2/m", "property": "orbital make-up of the electronic states", "method": {"name": "r²SCAN, with Löwdin's projections of the states", "program": "our DFT code", "known_error": "In our tests on 61 crystals, our DFT code and VASP agreed within 0.05 eV on a centre and 1 point on a share nine times in ten, but another choice of orbitals often changes a share by 10 to 60% of itself, and typically moves a centre by 0.1 eV, or by 0.3 for an early metal's d and 0.7 for a metal's p."}, "notes": ["Our DFT code projects the states on free atoms' orbitals, made orthogonal by Löwdin's method, and our own script averages over energy, so counts and shares are approximate.", "A shell's centre is the mean energy of the middle 80% of its filled states, over all its element's atoms, and its marks are the means around their 10% and 90% points. Its count includes its share of the bonds, so a formally empty shell has one too.", "What a shell has below the lowest energy that is counted, as in the 2s bands of N, O and F, is left out, so its count can be short.", "Energies are from the Fermi level, and states are counted down to −12 eV. A shell may have gaps between its marks, so its centre is a mean and needn't be a level. Weight in a distant band can pull a mark far out, and the centre too.", "Densities of states are of both spins, and are converged to about 5%, except beside narrow peaks and in dips. Those at the Fermi level are averaged over about 0.1 eV, so beside a steep edge they take in its tail.", "The rest of the states lies in shells that aren't named, such as most elements' outer s, or in no orbital, as between the atoms. Most metals' empty p shells aren't projected on, so their neighbours' counts and shares take in part of that weight.", "The empty d shell of Sr is projected on for the shares, and not for the counts.", "The d shell of Sr is wide enough to take in part of the neighbours' states, so its weight at the Fermi level can be too high.", "The remaining notes are on the crystal's structure and ground state.", "Without a U, r²SCAN can turn an insulating oxide or halide with moments into a metal.", "r²SCAN can give a metal moments that are too large, or that the real one lacks, and can choose the wrong order."], "caution": "The crystal's structure or ground state is in some doubt; see the notes after the results.", "values": {"filled_shells": {"Ru 4d": {"electrons_per_atom": 5.4, "centre_eV": -5.06, "lower_mark_eV": -6.2, "upper_mark_eV": -0.7}, "O 2p": {"electrons_per_atom": 5.1, "centre_eV": -2.76, "lower_mark_eV": -5.6, "upper_mark_eV": -1.0}}, "states_at_the_fermi_level_per_eV_per_atom": 0.37, "mean_states_per_eV_per_atom_in_ranges_from_the_fermi_level": {"−1.5 to 0 eV": 0.55, "−0.3 to 0 eV": 0.37, "0 to 0.3 eV": 0.32, "0 to 1.5 eV": 0.25}, "shares_at_the_fermi_level_percent": {"O 2p": 57, "Ru 4d": 37, "Sr 4d": 3, "the rest": 3}, "states_at_the_fermi_level_per_eV_per_atom_of_its_element": {"Sr 4d": 0.063, "Ru 4d": 1.38, "O 2p": 0.35}}, "structure": {"cell": {"a": 9.608, "b": 5.546, "c": 5.578, "beta": 125.43}, "sites": [["Sr", "4i", 0.25, 0, 0.7489], ["Mg", "2a", 0, 0, 0], ["Ru", "2d", 0, 0.5, 0.5], ["O", "4i", 0.2581, 0, 0.2191], ["O", "8j", 0.0201, 0.2575, 0.2788]], "relaxed_in": "r²SCAN", "starting_structure": "a calculated one from the Alexandria database"}, "ground_state": {"method": "r²SCAN", "program": "our DFT code", "energy_above_hull_meV_per_atom": 0, "magnetic_order": "ferromagnetic"}, "notes_on_the_results": {"notes": ["Within 1.5 eV of the Fermi level the density of states, per eV and atom and averaged over about 0.1 eV, is highest (1.23) at the lower end of that range. Within 1.5 eV of the Fermi level it is lowest (0.013) at +0.45 eV.", "The remaining notes are on the crystal's structure and ground state.", "The crystal's relaxation began in space group P2_1/c with 20 atoms in the primitive cell, and ended within 0.03 Å of the higher symmetry of space group C2/m.", "The ground state leaves out spin–orbit coupling, which is strong on Ru, and can change or remove the moments, and with them the order and any gap."]}, "run_times": {"this_property": ["Our DFT code, r²SCAN single point with density of states, 2 runs (20 atoms, 245 k-points, 1,296-point k-mesh for the density of states, spin-polarised): 2.4 to 2.6 min each on 16 vCPUs (AMD EPYC).", "Of these, the runs added for the analysis of the shells (methods run: r²SCAN) used 38 vCPU-minutes.", "Of these, the runs added for the analysis of the Fermi level (methods run: r²SCAN) used 42 vCPU-minutes.", "A calculation may also rest on runs that weren't added for it."]}}